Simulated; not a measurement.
{"formula": "SbTeAt", "space_group": "P3m1", "property": "refractive index and optical absorption", "method": {"name": "r²SCAN+rVV10 by independent particles, moved to HSE06's gap, without excitons, local fields, phonons or spin–orbit coupling", "program": "dft", "known_error": "In our test on PbTe, whose gap spin–orbit coupling nearly closes, this method falsely made it a solar cell of 28% efficiency."}, "notes": ["Local fields would lower the index and the absorption most for light polarised perpendicular to its layers. In our tests on four layered semiconductors, that index less the one within the layers was 0.2 to 0.6 too high, so a large birefringence may be half the real one, and a small one many times too small or of the wrong sign.", "The onsets share the error of HSE06's gap. We have no test against measurement on compounds of Po or At, and in our tests on 56 of Tl, Pb or Bi, HSE06 without spin–orbit coupling missed the measured gap by 0.5 eV on average, and was usually too wide.", "Coordinates of k are in the reciprocal axes of the conventional cell.", "The remaining notes are on the crystal's structure and ground state.", "Nearly all the compounds of At from which the hull is built are copies of like elements' compounds, so a missing competing phase is likelier than usual.", "Spin–orbit coupling, left out unless a result names it, is strong in At. In our r²SCAN tests it raised four astatides' formation energies by 0.2 eV per At atom, lowered KAtF₄'s by as much, and narrowed the astatides' gaps by up to 0.9 eV.", "The ground state's two gaps alone don't show whether spin–orbit coupling has inverted the bands.", "Without spin–orbit coupling, a narrow gap in r²SCAN+rVV10 of a compound of Sb, Te, Hg or Tl can be too wide as well as too narrow.", "With spin–orbit coupling a gap in r²SCAN+rVV10 is usually too narrow, unless the bands are inverted, so it needn't be nearer the real one than the gap without."], "caution": "Some of these results are doubtful; see the notes after them.", "values": {"refractive_index_at_long_wavelengths": 4.1, "electronic_permittivity": 16.8, "refractive_index_at_589_nm": 5.2, "refractive_index_at_589_nm_by_polarisation": {"across c": 5.3, "along c": 5.05}, "birefringence_at_long_wavelengths": 0.315, "birefringence_at_589_nm": 0.247, "abbe_number": null, "onset_of_direct_absorption_at_1_per_μm_eV": 1.04, "onset_above_band_gap_eV": 0.04, "onset_of_direct_absorption_at_10_per_μm_eV": 1.43, "direct_absorption_at_589_nm_per_μm": 41, "efficiency_of_an_ideal_solar_cell_0.5_μm_thick_by_direct_absorption_percent": 29.9}, "structure": {"cell": {"a": 4.299, "c": 7.007}, "sites": [["Sb", "1a", 0, 0, 0], ["Te", "1b", "1/3", "2/3", 0.2365], ["At", "1c", "2/3", "1/3", 0.6934]], "relaxed_in": "r²SCAN+rVV10", "starting_structure": "a guess, made by putting other elements into another crystal's structure, with its cell estimated from like compounds, by learned potentials and a fit to DFT's volumes"}, "ground_state": {"method": "r²SCAN+rVV10", "program": "dft", "energy_above_hull_meV_per_atom": 0, "magnetic_order": "none"}, "notes_on_the_results": {"notes": ["Spin–orbit coupling takes much of HSE06's gap, so this spectrum, which lacks it, may be far from the real one.", "Every transition is moved up by 0.15 eV, which makes the least direct gap 1.04 eV, as in HSE06. The band gap in HSE06 is 1.00 eV, and without phonons nothing is absorbed between the two.", "The transition across r²SCAN+rVV10's least direct gap, at a point near k = (0.01, 0.01, 0.5), is allowed: its Kane energy 2|p|²/m is 1.27 eV, as a mean over polarisations (0.46 across c and 2.9 along c).", "The polarisations' onsets lie close together: their spread, from where one reaches 1 per μm to where all do, is 0.02 eV.", "Up to 8 eV, the mean ε₂, smoothed by 0.1 eV, has a peak of 25 at 2.9 eV.", "Light of 589 nm lies above the direct gap, so the index there is the real part of a complex one, which we haven't tested and which can change fast with the wavelength. The mean index doesn't rise from 656 nm to 486, where it is 4.95 and 4.55, so it has no Abbe number.", "Sunlight (AM1.5G) offers 48.1 mA/cm² above the band gap of 1.00 eV, of which a film 500 nm thick on a mirror, with no reflection at its front, absorbs 45.6. With only the radiative loss of a perfect absorber with that gap, a film's efficiency would be 29.9%.", "Spin–orbit coupling, which is left out, narrows the least direct gap by 0.72 eV, and may move the onsets by as much. A solar cell's efficiency could be far from this one.", "Spin–orbit coupling may invert these bands, which would make this spectrum's edge false."]}, "run_times": {"this_property": ["HSE06 single point with band energies (3 atoms, 196 k-points, bands at 7 k-points): 84 s on 16 vCPUs (Intel Xeon).", "r²SCAN+rVV10 single point with independent-particle optics, 2 runs (3 atoms, 320 k-points): 26 s (1 k-point for the optics, 6 empty bands) and 7.1 min (20 empty bands, k·p interpolation between the k-points) on 4 vCPUs (Intel Xeon).", "Together these used 53 vCPU-minutes."]}}